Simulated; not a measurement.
{"material": "ZrO2 with Ge on 12.5% of the cation sites, with the dopants filling adjacent cation planes in turn, normal to the polar phase's c axis, stress-free", "wanted": "its permittivity, stiffness and piezoelectric constants", "series": ["ZrO2 with 4 Ge on cation sites, in a cell of 32 formula units, stress-free: the dopants' arrangement changes", "ZrO2 with 4 X on cation sites, in a cell of 32 formula units, with the dopants filling adjacent cation planes in turn, normal to the polar phase's c axis, stress-free: the element X changes", "ZrO2 with n Ge on cation sites, in a cell of 32 formula units, with the dopants filling adjacent cation planes in turn, normal to the polar phase's c axis, stress-free: the number n changes"], "method": "Plane-wave PAW DFT in our DFT code, at 0 K, in a neutral periodic cell of 32 formula units, Zr28Ge4O64, with a smooth cutoff centred at 570 eV (510 in HSE06). Structures were searched with the learned potential PET-MAD, and relaxed on the forces of r²SCAN+rVV10. The search for the tetragonal phase leans against forms in which Hf and Zr lose their eighth bond, so such a form can lie lower. The cell's edges are relaxed and its angles held, but for the monoclinic one. Values in r²SCAN, PBEsol, LDA and HSE06 are each relaxed again in that functional, on its own lattice. Gaps are between the last filled and the first empty level on four k-points that include Γ, after a search for lower electronic states. Optical permittivities and Born charges are by perturbation theory, on k-points that our DFT code refines. The ions' harmonic response, the stiffness and the Berry phases are by finite differences on the k-point (¼, ¼, ¼), and in HSE06 on those four points.", "definitions": "Permittivities are relative and at fixed strain, stiffnesses are at fixed field, and piezoelectric constants are the proper ones. All are those of one domain, with no part from moving walls, hopping defects or a change of phase. Axes 1, 2 and 3 are x, y and z, which lie along or near each cell's a, b and c. In the polar phase a is the long axis, and c points along the polarisation as counted from the fluorite structure. The tetragonal phase has a cell like the fluorite's, and its fourfold axis is that of its largest shift, which is usually a. d33f is along c, with the plane across it clamped. A mean is a third of the trace. The effective polar frequency is that at which one vibration with all the Born charges' strength would give the ions' part of the permittivity. The shifts are means along axis 3, for a field or a strain along it, and linearity is tested only there. Coordinations are Hoppe's effective ones.", "known_errors": ["Mean errors of r²SCAN+rVV10 against measurements at room temperature, with marks that were set beforehand: monoclinic and polar fluorites' static permittivity, 17% on 4 values (mark 25%); bulk yttria-stabilised zirconia's static permittivity, 21% on 4 values (mark 20%) and 44% on 1 change with doping, which misses; doped tetragonal and cubic films' static permittivity, 41% on 6 values (mark 25%), which misses; yttria-stabilised zirconia's optical permittivity, 9% on 1 value (mark 10%).", "For HfO2 and its alloys alone, the sizes were off by these amounts: static permittivity −31 to +145% (8 values).", "For ZrO2 and its alloys alone, the sizes were off by these amounts: static permittivity −11 to +27% (6 values); optical permittivity +9% (1 value).", "Laboratories differ by up to about half on these permittivities. Stiffnesses, piezoelectric constants, strained films and uncompensated vacancies weren't checked against measurements.", "Against denser k-meshes, in one or two doped cells, the semilocal permittivities, stiffnesses and e33 moved by 0.2% at most, and the shears' e by under 2%, but the one k-point splits tetragonal HfO2's two equal principal values by up to 6%.", "In 16 polar cells VASP, along our DFT code's patterns of shifts, differed on average by 2.9% in the ions' part of ε33, 3.7% in e33 and 0.6% in C33.", "In 3 doped hafnias, the standard deviation between two or three quasi-random arrangements was 0 to 2% in the monoclinic phase's mean static permittivity, 1 to 5% in the polar one's, 18 to 39% in the tetragonal one's and 7 to 43% in e33.", "In 5 doped zirconias, the standard deviation between two or three quasi-random arrangements was 0 to 1% in the monoclinic phase's mean static permittivity, 1 to 10% in the polar one's, 2 to 7% in the tetragonal one's and 3 to 32% in e33."], "doubts": ["Some of these results are doubtful; see the notes after them."], "phases": {"polar orthorhombic (Pca2₁)": {"not_found": "It relaxed to a structure nearer to the tetragonal phase. It ended 0.20 Å rms from the pure tetragonal phase, with 0 atoms over 0.7 Å from its sites, and 7% of the way to the monoclinic phase."}, "tetragonal (P4₂/nmc)": {"mean_static_permittivity": {"r²SCAN+rVV10": 34.2, "r²SCAN": 36.6, "PBEsol": 35.2, "LDA": 29.9, "HSE06": 35.1}, "static_permittivity's_principal_values": {"r²SCAN+rVV10": [19.0, 40.6, 43.0], "r²SCAN": [18.7, 42.9, 48.3], "PBEsol": [20.9, 41.5, 43.2], "LDA": [22.2, 33.2, 34.5], "HSE06": [18.8, 39.9, 46.7]}, "mean_optical_permittivity": {"r²SCAN+rVV10": 4.98, "r²SCAN": 4.94, "PBEsol": 5.45, "LDA": 5.44, "HSE06": 4.61}, "Hill_bulk_and_shear_moduli_GPa": {"r²SCAN+rVV10": [178, 69]}, "gap_eV": {"r²SCAN+rVV10": 4.57, "r²SCAN": 4.61, "PBEsol": 3.99, "LDA": 3.98, "HSE06": 5.83}, "lattice_constants_A": {"r²SCAN+rVV10": [5.207, 5.066, 5.03], "r²SCAN": [5.244, 5.07, 5.046], "PBEsol": [5.177, 5.061, 5.019], "LDA": [5.1, 5.037, 4.979], "HSE06": [5.228, 5.051, 5.036]}, "share_of_Hf_and_Zr_with_eight_bonds_of_those_that_vacancies_allow": {"r²SCAN+rVV10": 1.0, "r²SCAN": 0.79, "PBEsol": 1.0, "LDA": 1.0, "HSE06": 0.71}, "what_explains_them_in_r²SCAN+rVV10": {"volume_per_cation_site_A3": 33.18, "density_g_per_cm3": 6.051, "by_element": {"Ge": {"coordination": 4.0, "bond_A": 1.786, "bader_charge_e": 2.5, "mean_born_charge_e": 3.98, "shift_against_O_pm_per_MV_per_cm": 0.96}, "Zr": {"coordination": 6.6, "bond_A": 2.149, "bader_charge_e": 2.7, "mean_born_charge_e": 5.4, "shift_against_O_pm_per_MV_per_cm": 1.51}, "O": {"coordination": 2.8, "bond_A": 2.066, "bader_charge_e": -1.34, "mean_born_charge_e": -2.61}}, "anions'_mean_tetragonal_shift_along_a_b_c_A": [0.3, 0.12, 0.0], "effective_polar_frequency_per_cm": 248, "ions'_part_of_the_permittivity_33": {"linear": 35.5, "between fields of ±1 MV/cm": 35.7}}}, "monoclinic (P2₁/c)": {"not_found": "It relaxed to a structure nearer to the tetragonal phase. It ended 0.20 Å rms from the pure tetragonal phase, with 0 atoms over 0.7 Å from its sites, and 7% of the way to the monoclinic phase."}}, "changes": {"from": "ZrO2 with Ge on 12.5% of the cation sites, stress-free", "the tetragonal phase's mean static permittivity": {"r²SCAN+rVV10": -1.5, "r²SCAN": -2.4, "PBEsol": -2.2, "LDA": -5.3, "HSE06": 0.6, "methods_agree_on_the_sign": "no", "note": "In at least one method the other case's tetragonal cell is far from its pure phase."}}, "r²SCAN+rVV10_structure_of_the_tetragonal_phase": {"cell_A": [[10.415, 0.0, 0.0], [0.0, 10.133, 0.0], [0.0, 0.0, 10.06]], "fractional_positions": {"Ge": "0.9992 0.9998 0.9998; 0.5001 0.4998 0.9996; 0.7496 0.2499 0.9954; 0.7497 0.7499 0.0041", "Zr": "0.9940 0.0000 0.5000; 0.0041 0.2397 0.2512; 0.0005 0.2480 0.7583; 0.9974 0.4998 0.9997; 0.9910 0.4998 0.4998; 0.0006 0.7517 0.2415; 0.0040 0.7600 0.7483; 0.2613 0.0012 0.2526; 0.2613 0.9984 0.7468; 0.2497 0.2498 0.0101; 0.2496 0.2497 0.5081; 0.2381 0.4984 0.2526; 0.2381 0.5012 0.7468; 0.2496 0.7498 0.9893; 0.2496 0.7497 0.4912; 0.5020 0.9998 0.9998; 0.5082 0.9998 0.4997; 0.4953 0.2600 0.2511; 0.4987 0.2516 0.7579; 0.5054 0.5000 0.4995; 0.4987 0.7480 0.2412; 0.4951 0.7397 0.7482; 0.7502 0.9961 0.2443; 0.7500 0.0037 0.7553; 0.7495 0.2499 0.4922; 0.7494 0.5037 0.2441; 0.7491 0.4961 0.7552; 0.7497 0.7499 0.5073", "O": "0.1607 0.1389 0.1513; 0.1040 0.1242 0.3926; 0.1506 0.1329 0.6471; 0.0907 0.1167 0.9044; 0.0933 0.3773 0.1258; 0.1446 0.3704 0.3780; 0.0955 0.3769 0.6259; 0.1514 0.3662 0.8749; 0.1515 0.6334 0.1245; 0.0958 0.6224 0.3734; 0.1444 0.6289 0.6214; 0.0932 0.6223 0.8736; 0.0907 0.8830 0.0950; 0.1511 0.8662 0.3519; 0.1038 0.8750 0.6065; 0.1606 0.8607 0.8480; 0.4060 0.1223 0.1258; 0.3549 0.1290 0.3780; 0.4035 0.1224 0.6260; 0.3478 0.1334 0.8749; 0.3387 0.3608 0.1513; 0.3955 0.3751 0.3928; 0.3482 0.3661 0.6474; 0.4087 0.3830 0.9043; 0.4087 0.6167 0.0950; 0.3487 0.6329 0.3522; 0.3953 0.6241 0.6069; 0.3386 0.6388 0.8482; 0.3479 0.8662 0.1246; 0.4038 0.8769 0.3736; 0.3547 0.8703 0.6215; 0.4059 0.8773 0.8737; 0.6603 0.1468 0.1041; 0.6031 0.1183 0.3580; 0.6533 0.1262 0.6137; 0.5913 0.0950 0.8509; 0.5835 0.4120 0.1280; 0.6452 0.3701 0.3695; 0.5996 0.3815 0.6336; 0.6608 0.3444 0.8784; 0.6608 0.6554 0.1209; 0.6000 0.6186 0.3658; 0.6450 0.6299 0.6298; 0.5834 0.5878 0.8714; 0.5914 0.9049 0.1490; 0.6538 0.8742 0.3862; 0.6030 0.8817 0.6418; 0.6602 0.8532 0.8956; 0.9160 0.0878 0.1281; 0.8542 0.1300 0.3696; 0.8992 0.1185 0.6337; 0.8385 0.1553 0.8786; 0.8391 0.3531 0.1039; 0.8963 0.3817 0.3576; 0.8455 0.3741 0.6132; 0.9079 0.4049 0.8505; 0.9080 0.5950 0.1486; 0.8460 0.6262 0.3858; 0.8961 0.6183 0.6415; 0.8390 0.6468 0.8953; 0.8385 0.8445 0.1210; 0.8996 0.8816 0.3658; 0.8541 0.8700 0.6299; 0.9159 0.9120 0.8714"}}, "notes_on_the_results": {"doubts": ["In r²SCAN and HSE06 the tetragonal cell has distorted with the cell's own period, and only 71 to 79% of the Hf and Zr that could have eight bonds keep them. That can halve its permittivity. The other methods are in a less distorted form."]}, "run_times": ["one phase's search with PET-MAD, and its r²SCAN+rVV10 relaxations in our DFT code, 6 runs (96 atoms): 215 to 647 s each on 8 vCPUs (AMD EPYC).", "r²SCAN+rVV10 relaxations and responses to fields and strains, for 1 phase, in our DFT code (96 atoms): 1,126 s on 16 vCPUs (AMD EPYC).", "the phases relaxed again in r²SCAN, in our DFT code, with steps from PET-MAD (96 atoms): 72 s on 8 vCPUs (AMD EPYC).", "r²SCAN relaxations and responses to fields and strains, for 1 phase, in our DFT code (96 atoms): 430 s on 16 vCPUs (AMD EPYC).", "the phases relaxed again in PBEsol, in our DFT code, with steps from PET-MAD (96 atoms): 59 s on 8 vCPUs (AMD EPYC).", "PBEsol relaxations and responses to fields and strains, for 1 phase, in our DFT code (96 atoms): 265 s on 16 vCPUs (AMD EPYC).", "the phases relaxed again in LDA, in our DFT code, with steps from PET-MAD (96 atoms): 65 s on 8 vCPUs (AMD EPYC).", "LDA relaxations and responses to fields and strains, for 1 phase, in our DFT code (96 atoms): 237 s on 16 vCPUs (AMD EPYC).", "HSE06 relaxations and responses to fields and strains, for 1 phase, in our DFT code (96 atoms): 86 s on one H200."]}